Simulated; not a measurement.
{"material": "amorphous SiO₂/largely crystalline HfO₂ with an oxide layer of 50% Ce and 50% Po", "family": "dipole layers between amorphous silica and largely crystalline hafnia", "design": {"dopant": "Ce", "codopant": "Po", "share": 50}, "added_cations_1e14_per_cm2": {"Ce": 3.63, "Po": 3.63}, "method": "Learned potentials made this structure. NEP89 quenched the two films, and PET-MAD relaxed them, and then, with every mass set to 25 u, melted the middle of the stack at 5000 K, held it at 3200 K for 4.5 ps, cooled it to 1400 K in 9 ps and then to 100 K, and relaxed it. r²SCAN at 500 eV (PAW, Γ point, dipole correction) then relaxed it for up to 12 steps, towards 0.12 eV/Å. Atoms tagged 0 stayed where the potentials put them, and those tagged 2 moved as one body. The undoped stacks' and crystalline oxides' values were calculated beforehand in the DFT code, with the same PAW files. A threshold shift is the vacuum step of a blank, which is the same stack with a layer of HfO₂, less this stack's.", "check_against_measurements": "This method missed its check: for six elements, differences between mean shifts were 0.32 V off, where 0.25 was allowed and predicting no change gives 0.44. That supports a large change's direction, and not its size. The other quantities are unchecked. No measured shift was compared for Ce. No measured shift was compared for Po.", "limits": "There is no silicon channel, gate metal or fixed charge, and the layer was put at the interface by hand. The potentials have no explicit long-range electrostatics. PET-MAD's energies favour large dipoles more than r²SCAN's do, so it probably exaggerates differences between layers. The slab's free faces can set its gap. The melt's height is fixed by an assumed volume for each oxide, which the added thickness mostly repeats.", "note": "This is one small glass. Its step scatters from glass to glass by 0.6 to 1.2 V, depending on the layer, so only the mean of many is a prediction. A state's shares are as the DFT code divides it among the atoms, and another division would give other shares.", "zero_of_the_shifts": "The blank only adds HfO₂ to HfO₂, which should shift nothing, yet its vacuum step lies 0.26 ± 0.05 V from that of the stack with no layer, for an unknown cause. So the zero of these shifts is unsure by about that much, and those from the blank were mostly more negative than the measured ones.", "threshold_shift_of_all_cells_V": {"mean": -0.741, "standard_error": 0.06, "cells": 122, "mean_from_the_stack_with_no_layer": -0.474}, "r2SCAN": {"vacuum_step_hafnia_less_silica_eV": -0.354, "slab_gap_eV": 1.267, "highest_filled_state_shares": {"O": 0.93, "Si": 0.0, "Hf": 0.04, "Ce": 0.01, "Po": 0.03}, "lowest_empty_state_shares": {"O": 0.04, "Si": 0.0, "Hf": 0.0, "Ce": 0.95, "Po": 0.0}, "threshold_shift_V": -1.235, "largest_force_left_eV_per_angstrom": 0.061, "dopants": {"Ce": {"effective_coordination_number": 4.88, "oxygen_bond_angstrom": 2.215, "share_of_its_oxygens_on_Si": 0.35, "share_of_its_oxygens_on_Hf": 0.55}, "Po": {"effective_coordination_number": 3.83, "oxygen_bond_angstrom": 2.088, "share_of_its_oxygens_on_Si": 0.4, "share_of_its_oxygens_on_Hf": 0.47}}, "Si_O_Si_bridges": 42, "oxygens_on_one_Si": 12, "O_O_bonds": 0}, "structure_from_the_learned_potentials": {"cell_angstrom": [10.5, 10.5, 30.0], "elements": "O Si O O Si O O O O O O O Si Si O O Si Si O O Si O O O O O O Si Si O Si Si O Si Si Si O Si O O O Si Si O O O O O Si Si O O Si Si O O O O O O Si O O O O Si O O O O Si O O O O Hf O O Hf O O O O O O O Hf O O O O O O Hf O O O O Hf O O O Hf Hf O O Hf Hf O O O O O O O O Hf O Hf O Hf Hf O Hf O Hf O Hf O Hf Hf O Hf O O Hf O Hf Hf O O Hf O Hf O O Ce O O O O O O Po O O O O Ce Po O O O Ce Po O Ce Po", "tags": "111010100010011100000100100111111011000101011111000100100001010010110010122222112211112221212122112212111122211111121222122221212111212122211211111111111111111111111111", "positions_angstrom": [[5.619, 2.938, 13.005], [2.276, 6.439, 11.303], [9.034, 0.091, 12.011], [10.174, 3.996, 5.393], [5.539, 3.166, 11.409], [6.128, 1.006, 5.871], [6.157, 1.924, 10.519], [4.032, 7.667, 8.494], [0.287, 7.834, 7.709], [8.171, 8.088, 8.059], [3.418, 0.7, 16.606], [9.475, 1.37, 5.784], [5.433, 10.312, 6.765], [3.214, 4.144, 9.702], [9.481, 8.929, 10.065], [6.974, 9.383, 11.11], [9.619, 8.668, 8.459], [2.504, 10.096, 7.027], [2.319, 4.42, 5.772], [2.261, 8.677, 6.225], [0.765, 8.012, 6.164], [6.885, 6.962, 10.074], [1.303, 0.606, 6.654], [10.314, 9.224, 5.554], [8.935, 4.174, 13.426], [5.412, 8.695, 6.448], [7.575, 3.194, 5.695], [10.17, 3.128, 13.639], [5.52, 8.922, 11.631], [4.089, 3.206, 10.673], [6.576, 6.189, 11.437], [8.394, 10.026, 10.626], [9.796, 4.015, 10.018], [4.936, 7.294, 7.19], [2.616, 4.417, 17.023], [0.602, 4.012, 10.92], [6.409, 2.52, 7.997], [6.594, 1.3, 9.059], [6.242, 6.45, 7.637], [1.75, 3.5, 9.91], [8.523, 5.543, 8.617], [8.665, 5.778, 13.648], [10.264, 0.127, 6.438], [8.048, 0.712, 9.581], [0.896, 5.57, 11.306], [4.404, 9.295, 10.512], [7.165, 7.554, 17.295], [3.443, 5.132, 18.236], [9.132, 2.937, 6.102], [0.816, 5.0, 6.025], [6.099, 10.469, 8.248], [2.224, 7.881, 10.527], [6.217, 2.586, 6.372], [9.75, 4.507, 8.491], [6.168, 4.667, 11.132], [9.269, 3.171, 7.706], [0.504, 5.069, 7.623], [4.152, 6.164, 6.314], [0.719, 6.55, 5.461], [5.203, 9.526, 13.08], [3.755, 4.588, 6.544], [2.693, 6.456, 12.879], [2.544, 9.824, 8.619], [3.454, 4.271, 8.108], [0.423, 3.028, 12.176], [7.463, 6.754, 8.63], [9.458, 1.738, 14.109], [8.337, 3.848, 16.231], [3.888, 0.28, 6.624], [4.923, 3.544, 6.046], [3.274, 8.663, 9.534], [9.679, 10.195, 7.901], [10.07, 6.516, 13.863], [2.681, 2.524, 22.587], [10.456, 2.515, 22.782], [4.086, 7.765, 23.077], [2.714, 0.767, 24.538], [7.965, 0.767, 24.538], [5.351, 4.17, 18.966], [8.754, 0.803, 20.901], [10.449, 6.012, 22.786], [7.959, 4.266, 24.553], [3.843, 4.246, 20.808], [1.135, 6.026, 19.91], [3.741, 0.78, 21.053], [6.633, 4.211, 20.556], [9.332, 4.262, 23.077], [2.71, 4.264, 24.547], [0.275, 0.76, 24.597], [9.164, 0.675, 16.746], [2.673, 6.01, 22.59], [8.412, 5.676, 18.94], [7.923, 6.01, 22.592], [7.393, 6.207, 20.525], [7.932, 2.526, 22.591], [10.456, 9.51, 22.778], [3.584, 3.545, 15.95], [3.86, 7.838, 21.025], [1.423, 2.515, 24.169], [7.962, 7.763, 24.542], [1.998, 0.797, 19.153], [5.521, 7.77, 24.607], [8.394, 5.905, 16.899], [8.264, 9.349, 16.772], [9.378, 7.721, 16.216], [2.241, 5.566, 15.772], [4.085, 4.266, 23.077], [6.674, 2.518, 24.174], [5.202, 9.514, 22.785], [6.148, 4.782, 17.223], [1.114, 3.334, 20.268], [4.437, 9.957, 18.939], [0.964, 9.108, 20.326], [4.127, 2.533, 18.763], [5.373, 6.153, 19.593], [0.271, 7.763, 24.602], [8.053, 2.698, 20.457], [5.525, 0.766, 24.599], [9.337, 7.761, 23.074], [5.518, 4.266, 24.606], [8.312, 9.343, 20.434], [4.091, 0.768, 23.073], [2.71, 7.763, 24.544], [6.669, 6.015, 24.177], [5.207, 2.519, 22.784], [10.466, 4.466, 19.108], [5.199, 6.018, 22.791], [2.941, 9.555, 20.346], [2.68, 9.513, 22.589], [3.111, 6.128, 20.226], [5.043, 0.996, 17.722], [10.346, 5.625, 17.33], [1.422, 9.51, 24.169], [2.238, 8.572, 14.497], [7.932, 9.513, 22.59], [2.79, 2.467, 20.367], [0.268, 4.262, 24.603], [9.342, 0.762, 23.072], [6.672, 9.515, 24.171], [6.689, 2.232, 18.84], [4.609, 8.039, 16.171], [1.418, 6.01, 24.173], [9.081, 7.609, 20.981], [8.075, 2.197, 17.236], [6.238, 2.016, 16.197], [6.729, 8.214, 20.113], [5.33, 8.066, 18.225], [1.117, 9.316, 17.098], [8.022, 9.656, 14.708], [1.429, 3.536, 17.64], [5.452, 7.272, 12.0], [9.214, 4.282, 20.955], [7.604, 5.903, 14.88], [0.612, 7.938, 18.755], [2.766, 7.818, 18.854], [7.896, 6.296, 12.33], [9.146, 9.226, 18.644], [4.693, 5.459, 14.37], [6.136, 4.014, 15.187], [7.774, 0.695, 13.516], [9.234, 2.83, 18.778], [0.849, 3.533, 14.653], [3.325, 5.61, 10.377], [4.249, 7.824, 14.252], [1.49, 0.867, 17.194], [6.55, 10.124, 17.5], [0.795, 7.453, 15.348], [2.826, 4.391, 14.099]]}, "structure_after_r2SCAN": {"cell_angstrom": [10.5, 10.5, 30.0], "elements": "O Si O O Si O O O O O O O Si Si O O Si Si O O Si O O O O O O Si Si O Si Si O Si Si Si O Si O O O Si Si O O O O O Si Si O O Si Si O O O O O O Si O O O O Si O O O O Si O O O O Hf O O Hf O O O O O O O Hf O O O O O O Hf O O O O Hf O O O Hf Hf O O Hf Hf O O O O O O O O Hf O Hf O Hf Hf O Hf O Hf O Hf O Hf Hf O Hf O O Hf O Hf Hf O O Hf O Hf O O Ce O O O O O O Po O O O O Ce Po O O O Ce Po O Ce Po", "tags": "111010100010011100000100100111111011000101011111000100100001010010110010122222112211112221212122112212111122211111121222122221212111212122211211111111111111111111111111", "positions_angstrom": [[5.707, 2.992, 12.997], [2.297, 6.487, 11.295], [9.081, 0.199, 11.989], [10.174, 3.996, 5.393], [5.608, 3.223, 11.408], [6.128, 1.006, 5.871], [6.207, 1.96, 10.522], [4.032, 7.667, 8.494], [0.287, 7.834, 7.709], [8.171, 8.088, 8.059], [3.467, 0.922, 16.602], [9.475, 1.37, 5.784], [5.433, 10.312, 6.765], [3.25, 4.182, 9.708], [9.494, 8.948, 10.067], [7.018, 9.437, 11.154], [9.619, 8.668, 8.459], [2.504, 10.096, 7.027], [2.319, 4.42, 5.772], [2.261, 8.677, 6.225], [0.765, 8.012, 6.164], [6.884, 7.01, 10.062], [1.303, 0.606, 6.654], [10.314, 9.224, 5.554], [8.977, 4.323, 13.438], [5.412, 8.695, 6.448], [7.575, 3.194, 5.695], [10.232, 3.303, 13.668], [5.55, 8.982, 11.635], [4.164, 3.273, 10.666], [6.622, 6.264, 11.448], [8.43, 10.069, 10.634], [9.826, 4.013, 10.014], [4.936, 7.294, 7.19], [2.734, 4.664, 17.024], [0.634, 4.076, 10.911], [6.409, 2.52, 7.997], [6.594, 1.3, 9.059], [6.242, 6.45, 7.637], [1.797, 3.53, 9.944], [8.523, 5.543, 8.617], [8.742, 5.939, 13.634], [10.264, 0.127, 6.438], [8.055, 0.718, 9.553], [0.9, 5.654, 11.23], [4.466, 9.326, 10.475], [7.21, 7.776, 17.281], [3.554, 5.41, 18.217], [9.132, 2.937, 6.102], [0.816, 5.0, 6.025], [6.099, 10.469, 8.248], [2.266, 7.938, 10.548], [6.217, 2.586, 6.372], [9.75, 4.507, 8.491], [6.24, 4.73, 11.159], [9.269, 3.171, 7.706], [0.504, 5.069, 7.623], [4.152, 6.164, 6.314], [0.719, 6.55, 5.461], [5.179, 9.609, 13.058], [3.755, 4.588, 6.544], [2.71, 6.479, 12.869], [2.544, 9.824, 8.619], [3.454, 4.271, 8.108], [0.49, 3.164, 12.216], [7.463, 6.754, 8.63], [9.526, 1.894, 14.1], [8.482, 4.113, 16.228], [3.888, 0.28, 6.624], [4.923, 3.544, 6.046], [3.308, 8.69, 9.533], [9.679, 10.195, 7.901], [10.152, 6.647, 13.872], [2.788, 2.82, 22.579], [10.562, 2.812, 22.773], [4.192, 8.062, 23.069], [2.82, 1.063, 24.53], [8.072, 1.064, 24.53], [5.442, 4.435, 18.969], [8.851, 1.085, 20.879], [10.556, 6.308, 22.778], [8.066, 4.563, 24.544], [3.938, 4.525, 20.786], [1.218, 6.289, 19.913], [3.844, 1.065, 21.04], [6.747, 4.49, 20.525], [9.439, 4.559, 23.069], [2.816, 4.56, 24.539], [0.382, 1.057, 24.588], [9.19, 0.924, 16.744], [2.78, 6.306, 22.582], [8.554, 5.97, 18.918], [8.03, 6.306, 22.583], [7.515, 6.47, 20.518], [8.039, 2.822, 22.583], [10.563, 9.807, 22.77], [3.677, 3.748, 15.978], [3.965, 8.128, 21.006], [1.53, 2.811, 24.161], [8.069, 8.06, 24.534], [2.084, 1.069, 19.145], [5.628, 8.066, 24.599], [8.472, 6.178, 16.885], [8.291, 9.596, 16.754], [9.388, 7.982, 16.149], [2.366, 5.779, 15.741], [4.192, 4.563, 23.068], [6.781, 2.814, 24.166], [5.309, 9.811, 22.777], [6.276, 4.991, 17.224], [1.197, 3.582, 20.249], [4.522, 10.233, 18.943], [1.035, 9.433, 20.349], [4.212, 2.804, 18.744], [5.464, 6.416, 19.591], [0.378, 8.06, 24.594], [8.161, 2.972, 20.454], [5.632, 1.063, 24.591], [9.444, 8.058, 23.066], [5.625, 4.563, 24.598], [8.394, 9.622, 20.436], [4.198, 1.065, 23.065], [2.817, 8.06, 24.536], [6.776, 6.312, 24.169], [5.313, 2.815, 22.776], [10.588, 4.734, 19.102], [5.306, 6.314, 22.782], [3.016, 9.842, 20.36], [2.787, 9.81, 22.58], [3.198, 6.415, 20.243], [5.105, 1.245, 17.708], [10.484, 6.007, 17.287], [1.529, 9.807, 24.161], [2.27, 8.666, 14.48], [8.039, 9.81, 22.582], [2.892, 2.747, 20.374], [0.375, 4.558, 24.595], [9.449, 1.059, 23.064], [6.779, 9.812, 24.163], [6.784, 2.45, 18.845], [4.576, 8.106, 16.203], [1.525, 6.307, 24.165], [9.22, 7.902, 20.945], [8.166, 2.483, 17.252], [6.346, 2.265, 16.175], [6.841, 8.462, 20.106], [5.365, 8.303, 18.233], [1.167, 9.546, 17.123], [8.054, 9.888, 14.674], [1.51, 3.838, 17.634], [5.495, 7.336, 12.018], [9.308, 4.582, 20.936], [7.664, 6.111, 14.85], [0.638, 8.209, 18.844], [2.811, 8.079, 18.865], [7.966, 6.415, 12.299], [9.18, 9.479, 18.62], [4.761, 5.578, 14.31], [6.238, 4.221, 15.172], [7.872, 0.891, 13.468], [9.332, 3.117, 18.772], [0.91, 3.735, 14.67], [3.348, 5.653, 10.374], [4.262, 7.936, 14.265], [1.56, 1.069, 17.213], [6.532, 10.322, 17.388], [0.83, 7.597, 15.429], [2.891, 4.541, 14.131]]}, "run_times": ["melt and quench of 2 cells with the learned potential PET-MAD, 64 runs (168 atoms): 2,161 to 6,933 s each on 4 vCPUs (AMD EPYC, Intel Xeon).", "r²SCAN relaxation, 127 runs (168 atoms): 713 to 6,654 s each on 16 vCPUs (AMD EPYC, Intel Xeon).", "HSE06 single point, 4 runs (168 atoms): 959 to 1,657 s each on 16 vCPUs (AMD EPYC, Intel Xeon).", "r²SCAN relaxation, with no result as it passed its time limit: 21,604 s on 16 vCPUs (Intel Xeon)."]}